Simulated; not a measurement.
{"formula": "HfO2", "space_group": "Fm-3m", "property": "spin–orbit splittings at the band edges", "method": {"name": "r²SCAN with spin–orbit coupling", "program": "dft", "known_error": "In our tests on 11 semiconductors with no atom heavier than tellurium, r²SCAN's split-off energies were typically 5% under the measured ones (in Carrier and Wei, arXiv:cond-mat/0403409), while its gaps are usually too narrow, and its spin splittings have had only one test against measurement (Sakano et al., arXiv:1205.3005)."}, "notes": ["The bands, and so the gap, were made self-consistent with spin–orbit coupling, with no atom moved.", "The crystal has an inversion, which with time reversal keeps every level twofold, so no band's spins are split.", "The remaining notes are on the crystal's structure and ground state.", "The gap in r²SCAN is typically 20 to 30% too narrow, by our tests."], "structure": {"cell": {"a": 5.058}, "sites": [["Hf", "4a", 0, 0, 0], ["O", "8c", 0.25, 0.25, 0.25]], "relaxed_in": "r²SCAN", "starting_structure": "a calculated one from the Materials Project"}, "values": {"r²SCAN_gap_without_the_coupling_eV": 4.3, "r²SCAN_gap_with_the_coupling_eV": 4.31, "valence_top_at": "X", "conduction_bottom_at": "X", "valence_spin_splitting_meV": 0, "valence_spin_splitting_coefficient_α_eV_Å": 0, "conduction_spin_splitting_meV": 0, "conduction_spin_splitting_coefficient_α_eV_Å": 0}, "measured": ["Measured on HfO2 (phase not stated): band gap 6.0 eV.", "Measured on HfO2 (phase not stated): band gap 5.6 eV (approximate, gate dielectric).", "Measured on HfO2 (phase not stated): band gap 5.65 eV (indirect)."], "ground_state": {"method": "r²SCAN", "program": "dft", "energy_above_hull_meV_per_atom": 81, "magnetic_order": "none"}, "notes_on_the_results": {"notes": ["Without the coupling, neither edge is a threefold level that lies clear of the other bands, so no split-off energy is given.", "The remaining notes are on the crystal's structure and ground state.", "The crystal lies 81 meV per atom above another structure of this formula, a measured one (COD 1528988) in space group P2_1/c."]}, "run_times": {"this_property": ["r²SCAN+SOC single point with band energies (3 atoms, 7×7×7 k-mesh, with a search for the band edges): 4 s on 4 vCPUs (AMD EPYC)."]}}